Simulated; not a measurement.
{"formula": "RbLaSiS4", "space_group": "Pnma", "property": "vacancy", "of": {"defect": "Si vacancy", "charge": 0}, "method": {"name": "r²SCAN+rVV10 supercell, relaxed in a fixed cell", "program": "dft", "known_error": "In 25 pure metals the vacancy's energy was 0.3 eV from the measured one on average and up to 1.1 eV off, and five vacancies other than O's in compounds with a gap were 0.2 to 1.1 eV too low; no alloy or metallic compound was checked, and of magnetic compounds only two oxides, whose O vacancies were 0.3 and 0.9 eV too high."}, "notes": ["It is in a supercell of 112 atoms that repeats every 13.2 Å.", "In the compound the chemical potential of Si is at most its element's, and wherever it is lower, the vacancy costs less by as much.", "Only the neutral defect was calculated, though in a crystal with a gap a charged one may cost less.", "The remaining notes are on the crystal's structure and ground state.", "The gap in r²SCAN+rVV10 is typically 20 to 30% too narrow, by our tests."], "caution": "Some of these results are doubtful; see the notes after them.", "values": {"formation_energy_with_its_atom_put_in_its_element_eV": 4.58, "element_as": "Si (space group Fd-3m)", "change_of_net_moment_muB": 0.0}, "structure": {"cell": {"a": 17.106, "b": 6.624, "c": 6.523}, "sites": [["Rb", "4c", 0.216, 0.25, 0.0245], ["La", "4c", 0.4753, 0.25, 0.2117], ["Si", "4c", 0.4081, 0.25, 0.7154], ["S", "4c", 0.0292, 0.25, 0.8644], ["S", "4c", 0.3345, 0.25, 0.4583], ["S", "8d", 0.1112, 0.0021, 0.4097]], "relaxed_in": "r²SCAN+rVV10", "starting_structure": "a calculated one from the Materials Project"}, "ground_state": {"method": "r²SCAN+rVV10", "program": "dft", "energy_above_hull_meV_per_atom": 0, "magnetic_order": "none"}, "notes_on_the_results": {"notes": ["With no atom moved, it would take 8.29 eV in a run without spin, and perhaps far less with spin.", "Relaxing moves the nearest atoms: 4 S by 0.10 to 0.46 Å inwards. That counts only the distance from the site, and the whole move is up to 0.91 Å. The distances that shorten by 0.4 Å or more, to under 3.6 Å, are 3 La–S from 3.46 to 3.04 Å, 2 S–S from 3.47 to 2.10 Å, 1 La–S from 3.87 to 3.18 Å, 1 Rb–S from 4.21 to 3.58 Å and 1 S–S from 4.10 to 3.56 Å.", "The crystal's gap in r²SCAN+rVV10 is 3.12 eV, and the vacancy leaves 4.0 electrons in it, about 0.4 eV above the valence band, and 2.0 empty states in it, about 2.8 eV above the valence band.", "The vacancy is set against the supercell relaxed without it, which lies 0.04 eV under the undistorted crystal. A learned potential (PET-OMat) gave DFT its first guess. It finds the crystal itself ready to distort, as DFT does, so it didn't look for other minima, and one may be lower. Nine further starting structures for DFT had a new bond or two between the vacancy's anions, or one anion moved into the empty site. One of the first kind gave the lowest form. Its lead over the other forms may include the crystal's own gain. Also relaxed: the same site from its first guess, 0.07 eV higher (its largest move is S's 1.64 Å, its shortest new contact is S–S at 2.08 Å and its highest filled level lies about 0.4 eV above the valence band); the same site from a starting structure with an anion in the empty site, 0.30 eV higher (its largest move is S's 1.55 Å, its shortest new contact is S–S at 2.06 Å and its highest filled level lies about 0.6 eV above the valence band); the same site from a starting structure with an anion in the empty site, 0.37 eV higher (its largest move is S's 1.33 Å, its shortest new contact is S–S at 2.07 Å and its highest filled level lies about 0.6 eV above the valence band); the same site from the undistorted crystal, 0.49 eV higher; the same site from a starting structure with an anion in the empty site, 0.57 eV higher."]}, "run_times": {"this_property": ["The learned potential PET-OMat, relaxations of a supercell with a vacancy (111 atoms, 1 defect position): 81 s on 16 vCPUs (AMD EPYC).", "r²SCAN+rVV10 relaxation in a fixed cell, 12 runs (4 k-points): from 56 s (112 atoms, 6 steps) to 5.4 min (111 atoms, 13 steps) on 16 vCPUs, summing to 25 min.", "r²SCAN+rVV10 single point, 26 runs: from 35 s (111 atoms, 4 k-points) to 2.8 min (111 atoms, 4 k-points, spin-polarised) on 16 vCPUs, summing to 27 min.", "r²SCAN+rVV10 single point, 2 runs (28 atoms): 11 s (16 k-points) and 15 s (24 k-points) on 4 vCPUs (AMD EPYC).", "Together these used 14 vCPU-hours.", "Its runs, timed or not, include those on the perfect crystal, but not any shared ones behind its element's energy."]}}